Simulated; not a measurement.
{"property": "core-level binding energies and their shifts (XPS)", "surface": "bare monoclinic HfO₂(001)", "species": "Si2H6 (disilane), after a reaction on the surface. It is split into H5Si2 (bonded to the surface's Hf and O) and H (bonded to the surface's Hf). Within the adsorbate 1 Si–H bond opened. Within the slab 1 Hf–O bond opened and 1 Hf–O bond formed.", "structure_from": "r²SCAN+rVV10 in our DFT code relaxed it, after a search with a learned potential. That search was for the whole adsorbate and met this product on the way, so other products may lie lower, and the barrier to it wasn't calculated. In that functional it lies at -2.13 eV from the clean slab and the free adsorbate.", "series": ["Core levels of the products of the adsorption of Si2H6 on monoclinic HfO₂(001), changing how the surface is ended"], "slab": "The slab was cut from the bulk crystal, with 4 trilayers, of which the lowest is held. Its back is bare and relaxed. Here its cell has 64 O, 32 Hf, 2 Si and 6 H in all, on 1.06 nm², which makes 0.95 of the added species per nm². The clean face is metastable, as a rearranged form of a slab of 96 atoms lies about 0.4 eV lower in r²SCAN+rVV10.", "definition": "A binding energy is the energy that takes one electron out of that atom's core shell, with the other electrons relaxed and the nuclei held, as in the main line of an X-ray photoelectron spectrum (XPS). It counts from the clean face's vacuum level, with the substrate's own lines held where they are on the clean face, as spectra are aligned in practice. A measured spectrum counts from the sample's Fermi level, and so lies several eV lower, so it's the distances between the lines here, the substrate's included, that compare with one. A shift is this line less the other, so that a positive one is a higher binding energy. Its initial-state part is the change in the depth of the shell's Kohn–Sham level without a hole, and its final-state part is the rest, which is negative where the hole is better screened. Satellites, multiplets and vibrations are left out.", "method": "Plane-wave PAW DFT in VASP 6.6.1, in r²SCAN, HSE06 and PBEsol, all on that one structure, with a cutoff of 450 eV, real-space projectors, Gaussian smearing of 0.05 eV, the Γ point, and the Coulomb kernel cut off across the vacuum. The PAW files are O, Hf_sv_GW, Si_GW and H. Each energy is the difference of two self-consistent total energies, with and without the hole (ΔSCF). The hole is spherical and has no spin, and the rest of the core is frozen. The runs have no spin. The electron leaves the slab. Our own classical correction turns the thin slab, with a hole in every cell, into a thick solid with one hole. It treats the hole as a charge in a layered dielectric (after Komsa and Pasquarello, Phys. Rev. Lett. 110, 095505, 2013), whose permittivity is the slab's own answer to a field in r²SCAN. With a hole the bands' fillings are held, with few or no empty bands, so VASP's warnings of too few bands and of their order are expected. The energy is minimised until a step gains under 3 meV, or for at most 16 steps (twice, if those still gain over 30), in PBEsol from the ground state's orbitals, and then in each other functional from the last one's. That aims at the state which grows out of the ground state, though where the hole pulls an empty level down, electrons can drift into it. Charges are Bader's, from critic2, and count the hole's own. They're only a rough guide to a shift, since a hole makes its atom's basin swell, and the border between two atoms of one element moves easily. So a species' gain of Bader electrons overstates what the hole draws from the slab, most of all where its atom is bonded to the surface. A bond here is a distance within about 0.4 Å of the sum of two covalent radii. For H that is 0.3 Å, so a line's fragment may be named without an H that bridges to the surface.", "scale": "The calculation gives only differences, so each functional is made to match one measured line of each element, which no shift depends on: Si 2p3/2 at 107.1 eV in SiH4 gas (our estimate from the 107.3 eV that Ozaki et al., 2016 give for Si 2p, which we take for the doublet's centre); O 1s at 539.9 eV in H2O gas (as given by Ozaki et al., 2016); Hf 4f7/2 at 14.2 eV from the Fermi level in hafnium (as given by the X-Ray Data Booklet), with HSE06 made to match r²SCAN on HfCl4 gas instead. ", "known_errors": "Our lab check was on OH, water and small molecules on oxides, half of them on TiO₂. r²SCAN missed 14 measured shifts between two lines of one element in one sample by 0.30 eV on average, or 11% of their mean size (HSE06 by 0.31 eV and PBEsol by 0.29 eV), and by 1.1 at most, and had the right sign in 14 of the 14 of 0.2 eV or more. It missed 4 distances between lines of unlike elements by 0.34 eV on average, or 0.16% (HSE06 by 0.26 eV and PBEsol by 0.53 eV), and by 0.5 at most. That met our own marks. It had no case like this one, with such a species on this sort of substrate, so these values' errors may be larger. A transition metal's own line in a compound is less sure: r²SCAN missed 6 measured shifts of Ti, Cr, Fe and Co between gases by 0.45 eV on average, or 18% (HSE06 by 0.30 eV). The scale of Hf is set in a metallic crystal, and carries over to other materials less well. On such scales r²SCAN's binding energies of gases were off from measurements by -0.1 to +0.1 eV for Sn, -1.2 to -0.3 eV for Ti, -1.1 to -0.3 eV for Cr, +0.3 to +0.4 eV for Fe and +0.2 to +0.9 eV for Co (at most 0.3%), and no other element was tested. A distance between such a line and another element's has that error too, and shifts between like compounds should be surer. On the molecules by which we chose the PAW files, r²SCAN's shifts differed on average from those of all-electron PySCF, whose whole core relaxes, by 0.18 eV for Si (7%; 6 molecules; 0.11 eV in the final-state part alone), 0.03 eV for O (2%; 8 molecules; 0.05 eV in the final-state part alone) and 0.04 eV for Hf (2%; 3 molecules; 0.25 eV in the final-state part alone). In tests on a few insulators and semiconductors, a line moved by 0.03 eV on average and 0.16 at most with the holes twice as far apart, at the same coverage (21 holes, in PBEsol); by 0.03 eV on average and 0.10 at most with a thicker slab (9 holes, in PBEsol); by 0.01 eV on average and 0.08 at most with a finer k-mesh (15 holes, in PBEsol); by 0.03 eV on average and 0.13 at most with a cutoff of 600 eV and exact projectors (9 holes, in r²SCAN). Between our thin slabs of one compound, the distance of the substrate's own lines from each other varies by up to about 0.4 eV (0.7 in SrTiO₃). No shift of a surface species from a free molecule was checked against measurements, and such a one also has the error of the face's vacuum level. The lines are for this coverage, and include the field of the species in the other cells. In three PBEsol tests outside metals, a quarter of the coverage moved a line by 0.14 to 0.37 eV, or 14 to 27% of the species' change to the vacuum level. A line also depends on its structure: bonds 0.02 Å shorter moved one molecule's Hf 4f by 0.22 eV.", "substrate": {"about": "Its own lines are of a hole on one atom near the clean slab's middle, which is only 5 Å under its outermost atoms, moved by their initial-state shifts to the mean of that element's atoms there.", "binding_energy_eV": {"Hf 4f7/2": {"r²SCAN": 22.11, "HSE06": 22.1, "PBEsol": 21.76}, "O 1s": {"r²SCAN": 536.05, "HSE06": 536.04, "PBEsol": 536.18}}, "standard_deviation_of_those_atoms'_levels_in_r²SCAN_eV": {"Hf": 0.02, "O": 0.19}, "electronic_permittivity_in_the_slab's_middle_in_r²SCAN": 4.2, "change_of_the_vacuum_level_from_the_clean_face's_in_r²SCAN_eV": -0.21}, "lines": [{"line": "Si 2p3/2", "atom": "Si1", "which_is": "Si in H5Si2, bonded to 2 H and Si, and to O of the surface", "atoms_like_it_with_itself": 1, "bond_lengths_ang": {"H": [1.49, 1.53], "Si": [2.34], "surface O": [1.65]}, "height_over_the_clean_face's_outermost_heavy_atom_ang": 1.3, "binding_energy_eV": {"r²SCAN": 107.05, "HSE06": 107.14, "PBEsol": 106.98}, "shifts": [{"from": "free Si2H6's Si bonded to 3 H and Si", "eV": {"r²SCAN": 0.47, "HSE06": 0.54, "PBEsol": 0.36}, "initial-state_part_in_r²SCAN_eV": 1.81, "final-state_part_in_r²SCAN_eV": -1.34}], "in_r²SCAN": {"bader_charge_without_and_with_the_hole_e": [1.76, 1.32], "species'_gain_of_bader_electrons_with_the_hole": 0.32, "correction_for_the_hole's_images_already_included_eV": 3.31}}, {"line": "Si 2p3/2", "atom": "Si2", "which_is": "Si in H5Si2, bonded to 3 H and Si", "atoms_like_it_with_itself": 1, "bond_lengths_ang": {"H": [1.48, 1.48, 1.49], "Si": [2.34]}, "height_over_the_clean_face's_outermost_heavy_atom_ang": 2.8, "binding_energy_eV": {"r²SCAN": 106.05, "HSE06": 106.12, "PBEsol": 106.04}, "shifts": [{"from": "free Si2H6's Si bonded to 3 H and Si", "eV": {"r²SCAN": -0.53, "HSE06": -0.47, "PBEsol": -0.58}, "initial-state_part_in_r²SCAN_eV": 0.6, "final-state_part_in_r²SCAN_eV": -1.13}], "in_r²SCAN": {"bader_charge_without_and_with_the_hole_e": [2.31, 0.84], "species'_gain_of_bader_electrons_with_the_hole": 0.16, "correction_for_the_hole's_images_already_included_eV": 3.54}}, {"line": "O 1s", "atom": "O3", "which_is": "surface O bonded to 2 Hf, and to Si of the species", "atoms_like_it_with_itself": 1, "bond_lengths_ang": {"Hf": [2.09, 2.29], "species Si": [1.65]}, "height_over_the_clean_face's_outermost_heavy_atom_ang": 0.0, "binding_energy_eV": {"r²SCAN": 537.29, "HSE06": 537.28, "PBEsol": 537.32}, "shifts": [{"from": "the substrate's own line", "eV": {"r²SCAN": 1.25, "HSE06": 1.23, "PBEsol": 1.14}, "initial-state_part_in_r²SCAN_eV": 0.69, "final-state_part_in_r²SCAN_eV": 0.56}], "in_r²SCAN": {"bader_charge_without_and_with_the_hole_e": [-1.51, -0.89], "correction_for_the_hole's_images_already_included_eV": 3.13}}, {"line": "Hf 4f7/2", "atom": "Hf4", "which_is": "surface Hf bonded to 4 O and 2 H", "atoms_like_it_with_itself": 1, "bond_lengths_ang": {"O": [1.91, 2.01, 2.11, 2.12], "H": [1.97, 2.18]}, "height_over_the_clean_face's_outermost_heavy_atom_ang": -0.8, "binding_energy_eV": {"r²SCAN": 21.94, "HSE06": 21.93, "PBEsol": 21.6}, "shifts": [{"from": "the substrate's own line", "eV": {"r²SCAN": -0.18, "HSE06": -0.17, "PBEsol": -0.16}, "initial-state_part_in_r²SCAN_eV": -0.24, "final-state_part_in_r²SCAN_eV": 0.06}], "in_r²SCAN": {"bader_charge_without_and_with_the_hole_e": [2.46, 2.54], "correction_for_the_hole's_images_already_included_eV": 2.98}}, {"line": "Hf 4f7/2", "atom": "Hf5", "which_is": "surface Hf bonded to 6 O", "atoms_like_it_with_itself": 1, "bond_lengths_ang": {"O": [2.03, 2.03, 2.06, 2.1, 2.23, 2.29]}, "height_over_the_clean_face's_outermost_heavy_atom_ang": -0.9, "binding_energy_eV": {"r²SCAN": 22.08, "HSE06": 22.08, "PBEsol": 21.73}, "shifts": [{"from": "the substrate's own line", "eV": {"r²SCAN": -0.04, "HSE06": -0.02, "PBEsol": -0.02}, "initial-state_part_in_r²SCAN_eV": -0.15, "final-state_part_in_r²SCAN_eV": 0.11}], "in_r²SCAN": {"bader_charge_without_and_with_the_hole_e": [2.63, 2.77], "correction_for_the_hole's_images_already_included_eV": 2.96}}, {"line": "Hf 4f7/2", "atom": "Hf6", "which_is": "surface Hf bonded to 6 O and H", "atoms_like_it_with_itself": 1, "bond_lengths_ang": {"O": [2.01, 2.06, 2.09, 2.16, 2.22, 2.65], "H": [2.13]}, "height_over_the_clean_face's_outermost_heavy_atom_ang": -1.0, "binding_energy_eV": {"r²SCAN": 21.88, "HSE06": 21.87, "PBEsol": 21.53}, "shifts": [{"from": "the substrate's own line", "eV": {"r²SCAN": -0.24, "HSE06": -0.24, "PBEsol": -0.23}, "initial-state_part_in_r²SCAN_eV": -0.3, "final-state_part_in_r²SCAN_eV": 0.06}], "in_r²SCAN": {"bader_charge_without_and_with_the_hole_e": [2.58, 2.69], "correction_for_the_hole's_images_already_included_eV": 2.94}}], "agreement_of_the_functionals": {"shifts_whose_sign_they_agree_on": 5, "shifts_whose_sign_they_disagree_on": 0, "other_shifts_within_0.1_eV_of_zero_in_one_or_more": 1, "their_mean_span": "0.07 eV, or 16% of the shifts' mean size"}, "clean_face's_top_atoms'_binding_energies_in_r²SCAN_eV": ["O bonded to 2 Hf, 0.3 Å deep: 535.15", "Hf bonded to 5 O, 0.9 Å deep: 22.14", "Hf bonded to 6 O, 1.1 Å deep: 21.97", "O bonded to 3 Hf, 1.7 Å deep: 536.33", "O bonded to 4 Hf, 2.0 Å deep: 536.36", "O bonded to 4 Hf, 2.6 Å deep: 536.13"], "structure": {"about": "In Å, with z along the outward normal. The atoms with lines are numbered, and the rest of the species and the slab's nearest atoms follow.", "cell_ang": [[10.179, 0.0, 0.0], [0.0, 10.368, 0.0], [0.0, 0.0, 25.0]], "atoms": ["Si1 0.00 0.00 0.00", "Si2 1.13 1.37 1.52", "O3 0.92 -0.53 -1.26", "Hf4 -2.68 0.93 -2.15", "Hf5 -7.55 0.70 -2.17", "Hf6 -4.59 -1.75 -2.33", "H 0.86 0.87 2.89", "H 2.58 1.22 1.25", "H 0.68 2.78 1.41", "H -1.17 0.80 -0.58", "H -0.68 -1.20 0.56", "O -3.74 2.22 -1.22", "H -3.34 -0.57 -1.06", "O -1.15 2.02 -2.86", "O -5.98 -0.48 -1.63", "O -6.26 2.09 -2.91", "O -3.60 -3.24 -1.31", "O -8.70 2.14 -1.27", "O -6.04 -3.10 -2.97", "Hf 0.80 -2.17 -2.55", "O -8.03 -0.84 -3.53", "O -3.06 -0.69 -3.44", "O -3.56 1.82 -3.86", "O -5.35 -1.08 -4.30", "O -8.58 1.70 -3.88", "O -3.30 -3.43 -3.91", "O 1.70 -3.46 -1.33", "O -10.47 -1.05 -4.17", "Hf -4.80 3.38 -2.43", "Hf -1.95 2.85 -4.74", "Hf -7.07 2.85 -4.74", "Hf -4.18 0.28 -5.16", "Hf -6.91 -2.26 -4.81", "Hf -9.27 0.23 -5.14", "Hf -9.85 3.33 -2.39"]}, "run_times": ["the ground state of a slab in VASP, in PBEsol and then r²SCAN and then HSE06, with its answer to a field (104 atoms): 2,215 s on 16 vCPUs (AMD EPYC).", "a core hole of a slab in VASP, in PBEsol and then r²SCAN and then HSE06, 6 runs (104 atoms): 1,004 to 1,583 s each on 16 vCPUs (AMD EPYC, Intel Xeon)."]}